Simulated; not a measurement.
{"conductor": "MoSi2 (C11b)", "grain_boundary": "asymmetric 60° boundary (-9 3 4)/(-5 -1 20)", "guest": "Si in place of Mo", "series": ["Si in place of Mo at the asymmetric 60° boundary (-9 3 4)/(-5 -1 20) of MoSi2 (C11b)", "1.66 guests per nm² at the asymmetric 60° boundary (-9 3 4)/(-5 -1 20) of MoSi2 (C11b)"], "method_of_the_energies": "Plane-wave PAW DFT in our DFT code, at 0 K, without vibrations or spin–orbit coupling. The periodic cell has 297 atoms, and two boundaries about 17 Å apart, which an inversion makes alike. r²SCAN relaxed its atoms (to 0.015 eV/Å, on a coarser mesh, and without the program's test for saddles) and its third vector. The energies are single points on a mesh of 16 k-points in the whole zone, in a single layer along the normal, with a Gaussian smearing of 0.15 eV extrapolated to none, and with the search for lower electronic states on. Those in PBEsol and RPBE are on r²SCAN's structures, scaled evenly to each method's own bulk volume. The plane waves fade out smoothly around 450 eV in r²SCAN, 450 eV in PBEsol and 450 eV in RPBE. The segregation energy is the mean cost of moving a guest to the boundary from the perfect crystal, so a negative one favours the boundary. In the perfect crystal the guest is the same antisite, which needn't be the way in which the crystal takes up that excess. That cell is fixed, and has 288 sites and 36 k-points. Any of the host's formula units that are gained or lost count at the bulk's energy. The clean boundary has the same cutoffs and k-points.", "method_of_the_resistance": "Landauer transmission at zero bias between two semi-infinite perfect crystals, from plane-wave PAW DFT in our DFT code, in r²SCAN, PBEsol and LAK (the meta-GGA of Lebeda, Aschebrock and Kümmel), all on one structure. The junction's potential comes from a slab of 510 atoms, with about 20 Å or more of each crystal, k-points that span 38 Å or more, a Gaussian smearing of 0.1 eV and no search for lower electronic states. Each crystal's potential comes from a bulk run of its own. The plane waves fade out smoothly around 450 eV in r²SCAN, 300 eV in PBEsol and 570 eV in LAK. The conductance per area, G, is averaged over the electrons' energies at 300 K, with the atoms at rest, and is summed over 114 inequivalent k-points in r²SCAN, on a fixed mesh of 16×14. With G₁ and G₂ the perfect crystals' ballistic conductances, the specific resistance is 1/G − (1/G₁ + 1/G₂)/2, a formula that takes the arriving electrons' directions to be randomised. 1 fΩ m² is 10⁻¹⁵ Ω m². The junction is one boundary of the periodic cell, cut midway to the next on each side, and not relaxed again. The program's second, refined self-consistent run was left out.", "structure_found_by": "The clean boundary is the lowest that r²SCAN relaxed after a search on learned potentials. Each of its repeats was given 2 guests. 4 independent searches, and one more from their best, made 8,211 trials on the learned PET-MAD-XS, many with annealing, that varied the guests' places and the host's atoms. The learned PET-MAD ranked the best, and another learned potential annealed the lowest again. r²SCAN relaxed 17 candidates, and this is the lowest that ended soundly, as the relaxation's mesh ranked them. No larger repeat was tried, and the search kept the boundary to a layer about 10 Å thick. The host could rebuild, so the added resistance includes any change of the host's own form, and the segregation energy any gain that the clean boundary's search had missed. A guest here is one more Si atom and one Mo atom fewer, on no fixed site.", "tests": "For three lone O and C atoms at such boundaries in Ru and Cu, finer meshes at the boundary changed the segregation energy by at most 0.025 eV (2.5%). A finer sum over k-points, with 15 Å of each crystal in place of 11, changed the added resistance by at most 3% of itself. Thicker grains weren't tested with a guest. Without one, grains about 1.7 times as thick changed the resistance by 7% in MoSi2, by 4% in Cu and by under 2% in seven other conductors. On 15 ordered grain boundaries in 11 conductors, 25 Å of each crystal in the slab changed the resistance by at most 0.5%. As a second code, SIESTA with TBtrans repeated 21 of our smaller general boundaries and faults in PBEsol, on the same structures and by the same formula. Of those, 9 had guests, and all were drawn at random. Our DFT code's whole resistance differed from SIESTA's by a median 0.9%, and by at most 19%.", "lab_check": "We found no usable measurement of what a known amount of an impurity adds to a boundary's resistance. On elemental metals' clean boundaries this method missed its lab check, as in earlier studies, since real polycrystals resisted up to several times as much. These energies haven't been compared with measurements.", "geometry": {"chosen": "At random, from the boundaries with unlike planes on the two sides that fit a small periodic cell, are turned by over 15° and lie over 10° from a symmetric one. It stands for a general boundary, but isn't a draw from a real film's.", "lower grain": {"plane": "(-9 3 4)", "along_x": "[-1 -3 0]"}, "upper grain": {"plane": "(-5 -1 20)", "along_x": "[-3 -5 -1]"}, "disorientation_deg": 60, "that_smallest_equivalent_rotation's_axis_from_the_boundary's_normal_deg": 64, "largest_strain_of_either_grain_in_the_plane_percent": 0.14, "r²SCAN_lattice_constants_A": [3.202, 3.202, 7.818]}, "doubts": ["The added resistance includes any change of the host's own form, which wasn't told apart from the guests' effect.", "Some of these results are doubtful; see the notes after them."], "guests_per_nm2": 1.66, "Si_atoms_beyond_the_formula's_per_nm2": 5.0, "segregation_energy_eV": {"r²SCAN": -4.73, "PBEsol": -4.3, "RPBE": -4.18}, "resistance": {"r²SCAN": {"specific_resistance_fOhm_m2": 77.1, "conductance_per_fOhm_m2": 0.01177, "perfect_crystal's_ballistic_conductance_per_fOhm_m2": {"lower grain": 0.117, "upper grain": 0.138}, "percent_of_channels_reflected": {"lower grain": 90.0, "upper grain": 91.5}, "percent_that_must_reflect_for_want_of_a_channel_at_the_same_wavevector_of_this_cell": {"lower grain": 25.0, "upper grain": 36.0}, "change_in_the_resistance_on_every_other_k_point_percent": -3.2}, "PBEsol": {"specific_resistance_fOhm_m2": 47.9, "conductance_per_fOhm_m2": 0.0182, "perfect_crystal's_ballistic_conductance_per_fOhm_m2": {"lower grain": 0.129, "upper grain": 0.157}, "percent_of_channels_reflected": {"lower grain": 85.9, "upper grain": 88.4}, "percent_that_must_reflect_for_want_of_a_channel_at_the_same_wavevector_of_this_cell": {"lower grain": 18.0, "upper grain": 33.0}, "change_in_the_resistance_on_every_other_k_point_percent": -4.0}, "LAK": {"specific_resistance_fOhm_m2": 128, "conductance_per_fOhm_m2": 0.007281, "perfect_crystal's_ballistic_conductance_per_fOhm_m2": {"lower grain": 0.105, "upper grain": 0.121}, "percent_of_channels_reflected": {"lower grain": 93.1, "upper grain": 94.0}, "percent_that_must_reflect_for_want_of_a_channel_at_the_same_wavevector_of_this_cell": {"lower grain": 34.0, "upper grain": 42.0}, "change_in_the_resistance_on_every_other_k_point_percent": 9.4}}, "its_range_across_methods_as_percent_of_their_mean": 95.4, "resistivity_that_one_such_boundary_across_a_line_every_10_nm_would_add_uOhm_cm": {"r²SCAN": 771, "PBEsol": 479, "LAK": 1280}, "the_clean_boundary": {"r²SCAN_energy_J_m2": 1.73, "specific_resistance_fOhm_m2": {"r²SCAN": 21.0, "PBEsol": 18.5, "LAK": 26.2}}, "added_resistance": {"fOhm_m2": {"r²SCAN": 56.0, "PBEsol": 29.4, "LAK": 102.3}, "as_percent_of_the_clean": {"r²SCAN": 266.6, "PBEsol": 159.5, "LAK": 390.8}, "agreement": "Every method has the resistance rise.", "fOhm_m2_on_every_other_k_point": {"r²SCAN": 53.4, "PBEsol": 28.3, "LAK": 111.2}}, "the_boundary": {"about": "In r²SCAN, against the perfect crystal with as many atoms, so that the excess volume and the changes in pairs include the change of composition. An atom is disturbed if its dozen or so nearest neighbours lie, as a root mean square, over 0.26 Å from their places on either side, where one of the wrong element counts as missing. A guest's neighbours reach to 1.25 times its shortest bond to another element, allowing for the atoms' sizes.", "the_guest_in_the_bulk": {"sort": "in an atom's place", "neighbours_A": [["Si", 2.53], ["Si", 2.53], ["Si", 2.66], ["Si", 2.66], ["Si", 2.69], ["Si", 2.69], ["Si", 2.71], ["Si", 2.71], ["Si", 2.89], ["Si", 2.89], ["Mo", 2.97], ["Mo", 2.98], ["Mo", 3.38], ["Mo", 3.4]], "Voronoi_volume_A3": 14.4, "Bader_charge_e": -0.02}, "with_the_guests": {"repeat's_area_A2": 120.6, "excess_volume_A3_per_A2": 0.33, "disturbed_atoms_per_nm2": 40.6, "thickness_of_their_layer_A": 7.2, "change_in_pairs_within_2.92_A_per_nm2": {"Si–Si": 3.3, "Si–Mo": -21.6, "Mo–Mo": 0.0}, "shortest_distances_A": {"Si–Si": {"here": 2.24, "in_the_bulk": 2.58}, "Si–Mo": {"here": 2.4, "in_the_bulk": 2.6}, "Mo–Mo": {"here": 3.15, "in_the_bulk": 3.2}}, "roomiest_hole's_distance_to_its_atoms_A": {"here": 2.13, "in_the_bulk": 1.73}}, "clean": {"repeat's_area_A2": 120.6, "excess_volume_A3_per_A2": 0.3, "disturbed_atoms_per_nm2": 37.3, "thickness_of_their_layer_A": 6.8, "change_in_pairs_within_2.92_A_per_nm2": {"Si–Si": -2.5, "Si–Mo": -14.9, "Mo–Mo": 0.8}, "shortest_distances_A": {"Si–Si": {"here": 2.27, "in_the_bulk": 2.58}, "Si–Mo": {"here": 2.43, "in_the_bulk": 2.6}, "Mo–Mo": {"here": 2.59, "in_the_bulk": 3.2}}, "roomiest_hole's_distance_to_its_atoms_A": {"here": 2.07, "in_the_bulk": 1.73}}}, "structure": {"repeat_in_the_plane_A": [[10.1225, 0.0, 0.0], [1.0175, 11.9165, 0.0]], "lower_crystal": {"fills_the_heights_below_A": 0.0, "vectors_A": [[10.1225, 0.0, 0.0], [1.0175, 11.9165, 0.0], [2.0227, -4.0297, 0.3325]], "atoms_A": [["Mo", 2.027, 6.045, -0.499], ["Si", 2.028, 8.631, -0.053], ["Si", 2.029, 11.172, 0.385]]}, "atoms_between_A": [["Si", 9.11, 3.284, 0.056], ["Mo", 7.087, 9.903, 0.16], ["Si", 4.053, 4.602, 0.28], ["Si", 2.029, 11.174, 0.386], ["Mo", 9.115, 5.872, 0.5], ["Si", 6.074, 0.571, 0.614], ["Si", 4.05, 7.143, 0.719], ["Mo", 1.016, 1.844, 0.828], ["Si", 9.113, 8.46, 0.944], ["Si", 6.076, 3.111, 1.057], ["Mo", 4.057, 9.73, 1.166], ["Si", 1.016, 4.428, 1.275], ["Si", 9.115, 11.003, 1.38], ["Mo", 6.075, 5.7, 1.493], ["Si", 3.04, 0.401, 1.617], ["Si", 1.017, 6.972, 1.715], ["Mo", 8.095, 1.674, 1.82], ["Si", 6.075, 8.288, 1.939], ["Si", 3.041, 2.94, 2.053], ["Mo", 1.02, 9.557, 2.15], ["Si", 8.095, 4.25, 2.28], ["Si", 6.079, 10.827, 2.391], ["Mo", 3.04, 5.53, 2.492], ["Si", 10.117, 0.231, 2.62], ["Si", 8.102, 6.797, 2.704], ["Mo", 5.071, 1.497, 2.84], ["Si", 3.038, 8.117, 2.946], ["Si", 10.136, 2.768, 3.034], ["Mo", 8.094, 9.386, 3.143], ["Si", 5.067, 4.086, 3.279], ["Si", 3.043, 10.661, 3.371], ["Mo", 10.13, 5.343, 3.499], ["Si", 7.091, 0.054, 3.607], ["Si", 5.061, 6.628, 3.704], ["Mo", 2.032, 1.332, 3.815], ["Si", 10.114, 7.95, 3.944], ["Si", 7.108, 2.59, 4.077], ["Mo", 5.069, 9.206, 4.163], ["Si", 2.022, 3.897, 4.277], ["Si", 10.137, 10.499, 4.35], ["Mo", 7.078, 5.182, 4.473], ["Si", 5.058, 11.803, 4.628], ["Si", 2.031, 6.453, 4.692], ["Mo", 9.134, 1.132, 4.773], ["Si", 7.09, 7.779, 4.907], ["Si", 4.048, 2.434, 5.034], ["Mo", 2.023, 9.044, 5.139], ["Si", 9.106, 3.708, 5.257], ["Si", 7.117, 10.322, 5.407], ["Mo", 4.045, 5.005, 5.492], ["Si", 2.017, 11.629, 5.586], ["Si", 9.104, 6.269, 5.677], ["Mo", 6.069, 0.985, 5.821], ["Si", 4.003, 7.588, 5.965], ["Mo", 9.137, 8.883, 6.08], ["Si", 0.985, 2.238, 6.082], ["Si", 6.111, 3.563, 6.275], ["Si", 4.033, 10.148, 6.33], ["Mo", 1.006, 4.823, 6.491], ["Si", 9.128, 11.54, 6.535], ["Si", 6.042, 6.131, 6.654], ["Mo", 3.032, 0.801, 6.782], ["Si", 1.003, 7.43, 6.877], ["Mo", 6.053, 8.702, 7.144], ["Si", 3.039, 3.392, 7.23], ["Si", 0.939, 9.981, 7.392], ["Mo", 8.087, 4.754, 7.437], ["Si", 6.052, 11.272, 7.547], ["Si", 7.667, 2.004, 7.718], ["Si", 8.199, 7.342, 7.726], ["Si", 2.964, 5.848, 7.765], ["Mo", 10.071, 0.637, 7.824], ["Si", 5.047, 1.931, 8.0], ["Mo", 2.996, 8.516, 8.09], ["Si", 9.95, 3.183, 8.16], ["Si", 3.02, 11.127, 8.455], ["Mo", 5.046, 4.52, 8.508], ["Si", 10.166, 5.723, 8.712], ["Si", 4.928, 7.086, 8.851], ["Si", 7.655, 9.342, 9.035], ["Mo", 10.08, 8.363, 9.149], ["Si", 4.959, 9.646, 9.318], ["Si", 7.227, 5.907, 9.358], ["Si", 9.975, 10.921, 9.52], ["Si", 1.523, 1.302, 9.699], ["Si", 7.442, 11.605, 9.72], ["Si", 2.013, 6.962, 9.769], ["Mo", 3.891, 0.266, 9.807], ["Si", 8.911, 1.569, 9.97], ["Si", 3.836, 2.87, 10.163], ["Mo", 6.387, 2.157, 10.165], ["Si", 1.275, 3.568, 10.409], ["Mo", 8.907, 4.172, 10.447], ["Si", 3.821, 5.419, 10.658], ["Si", 6.276, 4.485, 10.804], ["Si", 9.254, 6.672, 10.994], ["Si", 1.535, 9.038, 11.043], ["Si", 6.413, 7.384, 11.089], ["Mo", 3.91, 7.985, 11.132], ["Si", 8.968, 9.243, 11.34], ["Mo", 6.425, 9.914, 11.428], ["Si", 3.873, 10.567, 11.526], ["Si", 1.32, 11.31, 11.709], ["Mo", 8.958, 11.844, 11.791], ["Si", 5.394, 0.573, 11.874], ["Si", 2.838, 1.204, 11.999], ["Mo", 0.327, 1.888, 12.108], ["Si", 7.925, 2.488, 12.228], ["Si", 5.317, 3.064, 12.418], ["Mo", 2.827, 3.81, 12.433], ["Si", 10.463, 4.5, 12.497], ["Si", 7.917, 5.091, 12.707], ["Mo", 5.381, 5.712, 12.8], ["Si", 2.86, 6.352, 12.868], ["Si", 10.462, 7.045, 13.06], ["Mo", 7.936, 7.648, 13.126], ["Si", 5.403, 8.298, 13.231], ["Si", 2.861, 8.928, 13.34], ["Mo", 10.478, 9.583, 13.45], ["Si", 7.944, 10.213, 13.542], ["Si", 5.382, 10.862, 13.668], ["Mo", 2.872, 11.508, 13.777], ["Si", 9.449, 0.232, 13.883], ["Si", 6.905, 0.873, 14.02], ["Mo", 4.36, 1.515, 14.126], ["Si", 1.839, 2.15, 14.214], ["Si", 9.44, 2.828, 14.336], ["Mo", 6.908, 3.445, 14.457], ["Si", 4.382, 4.088, 14.56], ["Si", 1.843, 4.733, 14.681], ["Mo", 9.449, 5.382, 14.775], ["Si", 6.918, 6.011, 14.886], ["Si", 4.365, 6.668, 15.012], ["Mo", 1.861, 7.3, 15.108], ["Si", 9.458, 7.955, 15.206], ["Si", 6.917, 8.595, 15.346], ["Mo", 4.391, 9.234, 15.45], ["Si", 1.868, 9.87, 15.543], ["Si", 9.448, 10.52, 15.68], ["Mo", 6.917, 11.161, 15.768], ["Si", 4.391, 11.791, 15.877], ["Si", 0.834, 0.535, 16.013], ["Mo", 8.433, 1.173, 16.108], ["Si", 5.903, 1.808, 16.206], ["Si", 3.358, 2.459, 16.344], ["Mo", 0.838, 3.104, 16.441], ["Si", 8.439, 3.735, 16.536], ["Si", 5.898, 4.389, 16.677], ["Mo", 3.375, 5.028, 16.773]], "upper_crystal": {"fills_the_heights_above_A": 16.821, "vectors_A": [[10.1225, 0.0, 0.0], [1.0175, 11.9165, 0.0], [2.5322, 1.9283, 0.3319]], "atoms_A": [["Mo", 3.375, 5.028, 16.773], ["Si", 2.362, 5.973, 18.998], ["Si", 1.366, 6.901, 21.185]]}}, "notes_on_the_results": {"doubts": ["This crystal has few states at its Fermi level, so a defect's energy settles slowly with the cell. Neither the bulk's cell nor the boundary's is shown to be large enough for the segregation energy.", "This conductor has so few channels that over a quarter find none across the boundary at the same wavevector of this repeat. A boundary with no short repeat may resist quite differently.", "In r²SCAN, PBEsol and LAK: a crystal has few channels. ", "Of the clean boundary. In LAK: the sum over k-points may be over 5% off."]}, "run_times": ["search for the boundary's low forms, on the learned potentials PET-MAD-XS and PET-MAD, 5 runs: 6,743 to 6,832 s each on 32 vCPUs (AMD EPYC, Intel Xeon).", "anneals by molecular dynamics, and relaxations with a learned potential, and not DFT (297 atoms): 741 s on one shared H100.", "r²SCAN relaxation of a form of the boundary, in our DFT code, 17 runs (297 atoms): 182 to 841 s each on 16 vCPUs (AMD EPYC, Intel Xeon, Intel Xeon 6975P-C, Intel Xeon Platinum 8488C).", "r²SCAN relaxation of the guest in the perfect crystal, in our DFT code (288 atoms): 17 s on one H100.", "r²SCAN single point of the perfect supercell, in our DFT code, 2 runs (288 atoms): 12 to 54 s each on one H100.", "r²SCAN single point of the guest in the perfect crystal, in our DFT code (288 atoms): 89 s on one H100.", "PBEsol relaxation of the bulk, in our DFT code (3 atoms): 36 s on 16 vCPUs (AMD EPYC).", "PBEsol single point of the guest in the perfect crystal, in our DFT code (288 atoms): 54 s on one H100.", "PBEsol single point of the perfect supercell, in our DFT code (288 atoms): 28 s on one H100.", "RPBE relaxation of the bulk, in our DFT code (3 atoms): 35 s on 16 vCPUs (AMD EPYC).", "RPBE single point of the guest in the perfect crystal, in our DFT code (288 atoms): 48 s on one H100.", "RPBE single point of the perfect supercell, in our DFT code (288 atoms): 27 s on one H100.", "r²SCAN single point of the bicrystal with its guests, in our DFT code (297 atoms): 2,107 s on 32 vCPUs (AMD EPYC).", "r²SCAN single points of the grains' perfect crystals, in our DFT code (3 atoms): 10 s on one H200.", "PBEsol single point of the bicrystal with its guests, in our DFT code (297 atoms): 1,143 s on 32 vCPUs (AMD EPYC).", "PBEsol single points of the grains' perfect crystals, in our DFT code (3 atoms): 12 s on one H200.", "RPBE single point of the bicrystal with its guests, in our DFT code (297 atoms): 1,324 s on 32 vCPUs (Intel Xeon).", "RPBE single points of the grains' perfect crystals, in our DFT code (3 atoms): 15 s on one H200.", "r²SCAN single point of the bicrystal, in our DFT code (297 atoms): 92 s on one H200.", "PBEsol single point of the bicrystal, in our DFT code (297 atoms): 47 s on one H200.", "RPBE single point of the bicrystal, in our DFT code (297 atoms): 51 s on one H200.", "r²SCAN transmission in our DFT code, 2 runs (510 atoms): 467 to 484 s each on one H100.", "PBEsol transmission in our DFT code, 2 runs (510 atoms): 389 to 451 s each on one H100.", "LAK transmission in our DFT code (510 atoms): 1,480 s on one H100.", "LAK transmission in our DFT code (510 atoms): 513 s on one H200."]}